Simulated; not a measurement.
{"material": "amorphous Al₀.₅Y₀.₅O₁.₂₉N₀.₁₄ on Ge", "family": "amorphous insulators on silicon, germanium and other cubic channels", "design": {"channel": "Ge", "host": "Al", "guest": "Y", "share": 0.5, "nitrogen": 0.1}, "what": "one periodic stack of amorphous Al₀.₅Y₀.₅O₁.₂₉N₀.₁₄ and Ge(001), with two interfaces", "formula": "Al28Y28Ge88N10O85", "method": "A stack is periodic, with two abrupt interfaces on Ge(001), and has no native oxide, interlayer, hydrogen or fixed charge. The insulator has just enough extra anions to take the electrons of the faces' cut bonds. The insulator was melted and quenched between the faces by the learned potential PET-MAD, with every mass set to 25 u, under restraints that keep the channel whole, its back bonds free of anions, the anions apart and the film unpolarised. Then r²SCAN relaxed it for up to about eight steps at one k-point, with the channel's inner planes held, and lined up the two sides by the potentials at their atoms. The insulator's edges are medians over 6 cells of the glass alone, which PET-MAD quenched and r²SCAN relaxed. They are from PBE0 with 1/ε∞ of exact exchange, in one snapshot of PET-MAD's zero-point and 300 K vibrations. The channel's edges are HSE06's at r²SCAN's lattice, with the valence edge raised as spin–orbit coupling raises r²SCAN's. The code is our DFT code, but for the channel's lattice and spin–orbit shift and the glass's ε∞, which are VASP's.", "check_against_measurements": {"summary": "This method failed its check, against internal photoemission from one group on 12 channels and photoemission from seven groups on silicon. Between channels, a change in the insulator's conduction edge over the channel's valence edge was 0.68 eV off (root mean square), where 0.5 was allowed and predicting no change gives 0.70. A change of insulator was 0.69 eV off for electrons, against 0.64, and 0.87 for holes, against 0.92. Without silica, both were about twice as far off as predicting no change. Against internal photoemission, the conduction edges of insulators other than silica lay 0.5 eV too low on silicon, on average, and 0.5 eV too high on germanium. Barriers for holes were 0.7 eV too high on average, and Al₂O₃'s and HfO₂'s on silicon 0.9 to 2.3 eV too high. Nine of the alloy channels weren't compared, SiGe among them. The channel's gap, which the barrier for electrons subtracts, is unchecked, as are the density, the permittivity and the bonds.", "properties": {}}, "caveats": ["The potential feels no long-range field, and it sets where the ions near the interface end up, and so the interface's dipole. Melting eight pairs again in r²SCAN moved their mean barriers by up to 0.7 eV, and the standard errors leave that out.", "A stack has a gap if r²SCAN gives it over 0.3 eV at its one k-point. The others are averaged in, and the mean is unsound if they are the majority.", "By our own rule, a cell is partly crystallised if its cations' strongest Bragg peak is over half a perfect crystal's. Glassy ones have 0.15 to 0.4 of it, and some lie between.", "The hybrid's gaps of these glasses can miss those of real films by about 2 eV either way. Silica's is 9.9 eV against a measured 8.9 (Afanas'ev and Stesmans, 2000)."], "against_photoemission": "This very pair wasn't compared. In the check's Al₂O₃ on Ge, the insulator's conduction edge over the channel's valence edge is 0.58 eV above one group's measured value, and the barrier for holes is 0.48 eV above what follows from that group's gap of the insulator. Nitrogen moves the valence edge, and this design may miss by another amount.", "this_stack": {"electron_barrier_ev": 2.825, "hole_barrier_ev": 2.039, "r2scan_gap_at_one_k_point_ev": 0.063}, "mean_of_all_stacks": {"electron_barrier_ev": 2.642, "hole_barrier_ev": 2.221, "percent_with_a_gap": 60.0}, "partly_crystallised": false, "strongest_bragg_peak_of_the_cations": 0.145, "mean_atom_of_the_channel_faces": {"bonds_to_insulator_anions": 1.75, "bonds_to_insulator_cations": 0.062, "bonds_along_the_face": 0.25, "share_with_under_four_bonds": 0.0}, "largest_force_left_ev_angstrom": 0.101, "quench_ps": 13.8, "structure_from_learned_potential": {"lattice_angstrom": [[11.361, 0.0, 0.0], [0.0, 11.361, 0.0], [0.0, 0.0, 32.989]], "sites_fractional": [["Ge", 0.9744, 0.9758, 0.4251], ["Ge", 0.2982, 0.2665, 0.4402], ["Ge", 0.9398, 0.4709, 0.4276], ["Ge", 0.2523, 0.7345, 0.4339], ["Ge", 0.5641, 0.0441, 0.4475], ["Ge", 0.7517, 0.2417, 0.4252], ["Ge", 0.4946, 0.4856, 0.4295], ["Ge", 0.8119, 0.8099, 0.4285], ["Ge", 0.1283, 0.3755, 0.3969], ["Ge", 0.3987, 0.1215, 0.3945], ["Ge", 0.135, 0.8721, 0.3899], ["Ge", 0.379, 0.6234, 0.3876], ["Ge", 0.6251, 0.3709, 0.3849], ["Ge", 0.8767, 0.1212, 0.3821], ["Ge", 0.6329, 0.8888, 0.3939], ["Ge", 0.8686, 0.6347, 0.3853], ["Ge", 0.0092, 0.2545, 0.3465], ["Ge", 0.2578, 0.0052, 0.3485], ["Ge", 0.0073, 0.7521, 0.3445], ["Ge", 0.2477, 0.4987, 0.3471], ["Ge", 0.4988, 0.2476, 0.3444], ["Ge", 0.7469, 0.9985, 0.3431], ["Ge", 0.506, 0.7555, 0.3481], ["Ge", 0.7464, 0.5021, 0.3437], ["Ge", 0.125, 0.125, 0.3013], ["Ge", 0.375, 0.375, 0.3013], ["Ge", 0.125, 0.625, 0.3013], ["Ge", 0.375, 0.875, 0.3013], ["Ge", 0.625, 0.125, 0.3013], ["Ge", 0.875, 0.375, 0.3013], ["Ge", 0.625, 0.625, 0.3013], ["Ge", 0.875, 0.875, 0.3013], ["Ge", 0.0, 0.0, 0.2583], ["Ge", 0.25, 0.25, 0.2583], ["Ge", 0.0, 0.5, 0.2583], ["Ge", 0.25, 0.75, 0.2583], ["Ge", 0.5, 0.0, 0.2583], ["Ge", 0.75, 0.25, 0.2583], ["Ge", 0.5, 0.5, 0.2583], ["Ge", 0.75, 0.75, 0.2583], ["Ge", 0.125, 0.375, 0.2152], ["Ge", 0.375, 0.125, 0.2152], ["Ge", 0.125, 0.875, 0.2152], ["Ge", 0.375, 0.625, 0.2152], ["Ge", 0.625, 0.375, 0.2152], ["Ge", 0.875, 0.125, 0.2152], ["Ge", 0.625, 0.875, 0.2152], ["Ge", 0.875, 0.625, 0.2152], ["Ge", 0.0, 0.25, 0.1722], ["Ge", 0.25, 0.0, 0.1722], ["Ge", 0.0, 0.75, 0.1722], ["Ge", 0.25, 0.5, 0.1722], ["Ge", 0.5, 0.25, 0.1722], ["Ge", 0.75, 0.0, 0.1722], ["Ge", 0.5, 0.75, 0.1722], ["Ge", 0.75, 0.5, 0.1722], ["Ge", 0.125, 0.125, 0.1291], ["Ge", 0.375, 0.375, 0.1291], ["Ge", 0.125, 0.625, 0.1291], ["Ge", 0.375, 0.875, 0.1291], ["Ge", 0.625, 0.125, 0.1291], ["Ge", 0.875, 0.375, 0.1291], ["Ge", 0.625, 0.625, 0.1291], ["Ge", 0.875, 0.875, 0.1291], ["Ge", 0.996, 0.0061, 0.087], ["Ge", 0.2485, 0.251, 0.0893], ["Ge", 0.0007, 0.4979, 0.0841], ["Ge", 0.255, 0.7479, 0.0845], ["Ge", 0.5005, 0.9955, 0.0847], ["Ge", 0.7546, 0.2488, 0.0835], ["Ge", 0.5057, 0.4971, 0.0832], ["Ge", 0.7482, 0.75, 0.0857], ["Ge", 0.1314, 0.3688, 0.0437], ["Ge", 0.3686, 0.1267, 0.047], ["Ge", 0.1315, 0.8891, 0.0469], ["Ge", 0.3776, 0.622, 0.0396], ["Ge", 0.6378, 0.3734, 0.0379], ["Ge", 0.8868, 0.1315, 0.0384], ["Ge", 0.6149, 0.8614, 0.0404], ["Ge", 0.8738, 0.626, 0.0423], ["Ge", 0.0599, 0.2185, 0.995], ["Ge", 0.2099, 0.0482, 0.0037], ["Ge", 0.9872, 0.7838, 0.0074], ["Ge", 0.2702, 0.4721, 0.999], ["Ge", 0.4711, 0.267, 0.0037], ["Ge", 0.7602, 0.981, 0.0039], ["Ge", 0.5208, 0.7115, 0.9903], ["Ge", 0.7445, 0.5242, 0.9919], ["Al", 0.7549, 0.4604, 0.5816], ["Al", 0.225, 0.4048, 0.575], ["O", 0.2519, 0.7636, 0.6613], ["Al", 0.0791, 0.0728, 0.8257], ["O", 0.0178, 0.6841, 0.8153], ["O", 0.5899, 0.7396, 0.5461], ["Y", 0.7174, 0.9972, 0.6554], ["O", 0.7384, 0.9889, 0.8607], ["Al", 0.8815, 0.3915, 0.5], ["Al", 0.5297, 0.1423, 0.6105], ["Y", 0.1573, 0.8632, 0.9102], ["O", 0.5834, 0.7957, 0.8727], ["O", 0.0059, 0.9864, 0.9165], ["O", 0.1744, 0.5212, 0.9619], ["O", 0.5729, 0.8916, 0.7912], ["O", 0.2322, 0.2583, 0.5586], ["N", 0.8592, 0.3404, 0.4471], ["O", 0.7841, 0.6174, 0.5786], ["Al", 0.8752, 0.683, 0.8364], ["Y", 0.3703, 0.9379, 0.6724], ["Y", 0.0167, 0.5853, 0.9344], ["O", 0.7216, 0.9598, 0.7221], ["Y", 0.7018, 0.3145, 0.6555], ["Y", 0.6413, 0.136, 0.912], ["O", 0.9326, 0.2971, 0.7508], ["N", 0.7543, 0.3933, 0.532], ["Y", 0.0804, 0.178, 0.5269], ["Al", 0.6609, 0.8706, 0.8346], ["O", 0.6417, 0.3971, 0.7877], ["Y", 0.8443, 0.8877, 0.9154], ["Al", 0.6456, 0.2551, 0.8105], ["Al", 0.6027, 0.0017, 0.7539], ["O", 0.4713, 0.0322, 0.7295], ["Y", 0.4451, 0.7459, 0.7683], ["Y", 0.1267, 0.7174, 0.761], ["N", 0.2061, 0.5027, 0.8305], ["O", 0.6856, 0.1553, 0.607], ["O", 0.396, 0.3843, 0.4547], ["Y", 0.3379, 0.1443, 0.7579], ["O", 0.4487, 0.5565, 0.6727], ["O", 0.0199, 0.1133, 0.7127], ["Y", 0.6385, 0.5824, 0.8228], ["Al", 0.3506, 0.1738, 0.5371], ["O", 0.4559, 0.3737, 0.7335], ["Y", 0.3286, 0.6213, 0.8651], ["Al", 0.1224, 0.0165, 0.7337], ["Al", 0.5862, 0.4518, 0.7415], ["Y", 0.9295, 0.9083, 0.5224], ["O", 0.0253, 0.5584, 0.7316], ["O", 0.9078, 0.5393, 0.4784], ["O", 0.6639, 0.7826, 0.637], ["O", 0.2346, 0.5396, 0.5486], ["O", 0.6572, 0.4958, 0.8784], ["O", 0.6703, 0.313, 0.9291], ["Al", 0.2133, 0.9513, 0.5774], ["O", 0.1457, 0.6348, 0.4508], ["O", 0.0816, 0.1852, 0.8625], ["O", 0.4487, 0.7758, 0.9483], ["Al", 0.1145, 0.4707, 0.6992], ["O", 0.5782, 0.5618, 0.465], ["O", 0.9957, 0.2175, 0.595], ["O", 0.3304, 0.2786, 0.8145], ["O", 0.2168, 0.9758, 0.6303], ["O", 0.332, 0.7946, 0.4733], ["O", 0.7179, 0.0024, 0.9531], ["Y", 0.6012, 0.6586, 0.6827], ["Al", 0.2898, 0.9196, 0.8309], ["N", 0.3926, 0.3867, 0.9804], ["Y", 0.418, 0.8501, 0.5266], ["O", 0.0745, 0.8723, 0.7246], ["O", 0.4443, 0.5988, 0.8132], ["O", 0.781, 0.258, 0.8351], ["O", 0.8621, 0.8647, 0.9872], ["O", 0.1482, 0.951, 0.85], ["Al", 0.4027, 0.1758, 0.8464], ["O", 0.5521, 0.2102, 0.8507], ["O", 0.821, 0.8331, 0.5734], ["O", 0.8483, 0.491, 0.9532], ["O", 0.9053, 0.9935, 0.6362], ["O", 0.3244, 0.0237, 0.5482], ["N", 0.6705, 0.1567, 0.4633], ["Y", 0.8633, 0.4671, 0.7552], ["N", 0.6184, 0.6002, 0.9697], ["O", 0.0144, 0.7238, 0.6243], ["O", 0.2654, 0.0078, 0.9534], ["O", 0.0077, 0.0279, 0.4745], ["O", 0.514, 0.0085, 0.6346], ["O", 0.4842, 0.0073, 0.9073], ["Al", 0.0079, 0.1431, 0.9084], ["O", 0.8441, 0.4012, 0.6198], ["N", 0.2001, 0.3439, 0.7256], ["O", 0.6631, 0.133, 0.7774], ["O", 0.097, 0.4479, 0.6016], ["Al", 0.8303, 0.1144, 0.8461], ["N", 0.0648, 0.2518, 0.9435], ["O", 0.5931, 0.6093, 0.7497], ["O", 0.0276, 0.3635, 0.5142], ["O", 0.6148, 0.4395, 0.6036], ["Y", 0.0649, 0.889, 0.6549], ["O", 0.253, 0.0469, 0.7092], ["Y", 0.1908, 0.6521, 0.605], ["O", 0.4518, 0.7701, 0.702], ["O", 0.7532, 0.7565, 0.8188], ["O", 0.3738, 0.0451, 0.8194], ["Al", 0.9918, 0.3514, 0.6211], ["O", 0.1593, 0.0781, 0.7806], ["O", 0.7942, 0.7809, 0.4812], ["Al", 0.4738, 0.8549, 0.9029], ["Al", 0.3792, 0.0963, 0.9314], ["Al", 0.0821, 0.5796, 0.8491], ["Al", 0.9172, 0.7122, 0.5835], ["O", 0.8936, 0.7192, 0.8887], ["Al", 0.3286, 0.6529, 0.6883], ["Y", 0.8129, 0.3878, 0.889], ["O", 0.2698, 0.8042, 0.5703], ["Y", 0.2079, 0.3457, 0.8772], ["Y", 0.6925, 0.1951, 0.5364], ["O", 0.8338, 0.5394, 0.8168], ["O", 0.0061, 0.4743, 0.8801], ["Y", 0.3564, 0.3862, 0.6745], ["Y", 0.0925, 0.5666, 0.5077], ["O", 0.3677, 0.4618, 0.8952], ["N", 0.4904, 0.2207, 0.5616], ["O", 0.2916, 0.6251, 0.7408], ["O", 0.9296, 0.0616, 0.8103], ["O", 0.0079, 0.7071, 0.5413], ["Al", 0.4874, 0.3559, 0.5946], ["O", 0.3306, 0.1916, 0.8935], ["O", 0.7601, 0.1682, 0.6877], ["Y", 0.3099, 0.4452, 0.7783], ["O", 0.4895, 0.1665, 0.9616], ["O", 0.8556, 0.1599, 0.8975], ["O", 0.2201, 0.5385, 0.6684], ["O", 0.2751, 0.1928, 0.487], ["Y", 0.8402, 0.116, 0.7432], ["O", 0.278, 0.8141, 0.7928], ["O", 0.0523, 0.7647, 0.9594], ["O", 0.3372, 0.8372, 0.8761], ["O", 0.5195, 0.9882, 0.4938], ["Y", 0.706, 0.62, 0.5053], ["Al", 0.9426, 0.0728, 0.5916], ["Y", 0.5335, 0.4467, 0.9265], ["N", 0.0631, 0.9947, 0.5628], ["Al", 0.69, 0.757, 0.5858], ["O", 0.0207, 0.3595, 0.6749], ["O", 0.851, 0.0835, 0.5457], ["O", 0.1447, 0.6754, 0.8878], ["Al", 0.0548, 0.2645, 0.7178], ["O", 0.3517, 0.417, 0.606], ["O", 0.7049, 0.453, 0.7061], ["O", 0.4989, 0.2691, 0.6433]]}, "structure_after_r2scan": {"lattice_angstrom": [[11.361, 0.0, 0.0], [0.0, 11.361, 0.0], [0.0, 0.0, 32.989]], "sites_fractional": [["Ge", 0.9692, 0.9767, 0.4256], ["Ge", 0.2969, 0.2702, 0.4404], ["Ge", 0.9336, 0.471, 0.4278], ["Ge", 0.2437, 0.7313, 0.4342], ["Ge", 0.5609, 0.0434, 0.4474], ["Ge", 0.7468, 0.24, 0.4256], ["Ge", 0.4939, 0.4887, 0.4293], ["Ge", 0.8103, 0.8108, 0.4286], ["Ge", 0.1258, 0.3771, 0.3967], ["Ge", 0.3937, 0.1229, 0.3935], ["Ge", 0.1318, 0.8743, 0.39], ["Ge", 0.3759, 0.625, 0.3873], ["Ge", 0.6226, 0.3729, 0.3845], ["Ge", 0.8751, 0.1219, 0.3816], ["Ge", 0.6309, 0.887, 0.3926], ["Ge", 0.8674, 0.6363, 0.385], ["Ge", 0.0083, 0.2548, 0.3466], ["Ge", 0.2561, 0.0038, 0.348], ["Ge", 0.0068, 0.7525, 0.3447], ["Ge", 0.2471, 0.4976, 0.347], ["Ge", 0.498, 0.2471, 0.3442], ["Ge", 0.7459, 0.9981, 0.3428], ["Ge", 0.5039, 0.7546, 0.3475], ["Ge", 0.7471, 0.5018, 0.3439], ["Ge", 0.125, 0.125, 0.3013], ["Ge", 0.375, 0.375, 0.3013], ["Ge", 0.125, 0.625, 0.3013], ["Ge", 0.375, 0.875, 0.3013], ["Ge", 0.625, 0.125, 0.3013], ["Ge", 0.875, 0.375, 0.3013], ["Ge", 0.625, 0.625, 0.3013], ["Ge", 0.875, 0.875, 0.3013], ["Ge", 0.0, 0.0, 0.2583], ["Ge", 0.25, 0.25, 0.2583], ["Ge", 0.0, 0.5, 0.2583], ["Ge", 0.25, 0.75, 0.2583], ["Ge", 0.5, 0.0, 0.2583], ["Ge", 0.75, 0.25, 0.2583], ["Ge", 0.5, 0.5, 0.2583], ["Ge", 0.75, 0.75, 0.2583], ["Ge", 0.125, 0.375, 0.2152], ["Ge", 0.375, 0.125, 0.2152], ["Ge", 0.125, 0.875, 0.2152], ["Ge", 0.375, 0.625, 0.2152], ["Ge", 0.625, 0.375, 0.2152], ["Ge", 0.875, 0.125, 0.2152], ["Ge", 0.625, 0.875, 0.2152], ["Ge", 0.875, 0.625, 0.2152], ["Ge", 0.0, 0.25, 0.1722], ["Ge", 0.25, 0.0, 0.1722], ["Ge", 0.0, 0.75, 0.1722], ["Ge", 0.25, 0.5, 0.1722], ["Ge", 0.5, 0.25, 0.1722], ["Ge", 0.75, 0.0, 0.1722], ["Ge", 0.5, 0.75, 0.1722], ["Ge", 0.75, 0.5, 0.1722], ["Ge", 0.125, 0.125, 0.1291], ["Ge", 0.375, 0.375, 0.1291], ["Ge", 0.125, 0.625, 0.1291], ["Ge", 0.375, 0.875, 0.1291], ["Ge", 0.625, 0.125, 0.1291], ["Ge", 0.875, 0.375, 0.1291], ["Ge", 0.625, 0.625, 0.1291], ["Ge", 0.875, 0.875, 0.1291], ["Ge", 0.994, 0.007, 0.0872], ["Ge", 0.249, 0.2516, 0.0893], ["Ge", 0.9982, 0.4996, 0.0848], ["Ge", 0.2515, 0.75, 0.085], ["Ge", 0.4993, 0.995, 0.0851], ["Ge", 0.753, 0.2489, 0.0837], ["Ge", 0.5031, 0.4986, 0.0831], ["Ge", 0.746, 0.7498, 0.0855], ["Ge", 0.1252, 0.3675, 0.0449], ["Ge", 0.3672, 0.1241, 0.0469], ["Ge", 0.1278, 0.89, 0.0466], ["Ge", 0.3716, 0.6227, 0.0401], ["Ge", 0.6332, 0.3727, 0.0382], ["Ge", 0.8819, 0.1299, 0.0383], ["Ge", 0.6106, 0.8598, 0.0399], ["Ge", 0.8708, 0.6255, 0.0417], ["Ge", 0.0515, 0.2194, 0.9955], ["Ge", 0.2059, 0.0505, 0.004], ["Ge", 0.9825, 0.7861, 0.0077], ["Ge", 0.2612, 0.4703, 0.9999], ["Ge", 0.4665, 0.2655, 0.0039], ["Ge", 0.7555, 0.9796, 0.0044], ["Ge", 0.5128, 0.71, 0.9893], ["Ge", 0.7366, 0.5237, 0.992], ["Al", 0.7458, 0.4631, 0.5824], ["Al", 0.2147, 0.4074, 0.5755], ["O", 0.2398, 0.767, 0.6614], ["Al", 0.0642, 0.0721, 0.8264], ["O", 0.0021, 0.681, 0.8158], ["O", 0.5813, 0.7419, 0.5464], ["Y", 0.7087, 0.0009, 0.655], ["O", 0.7158, 0.9876, 0.8583], ["Al", 0.8732, 0.3954, 0.5001], ["Al", 0.5214, 0.1466, 0.6109], ["Y", 0.1521, 0.8606, 0.9122], ["O", 0.5581, 0.7861, 0.8655], ["O", 0.0165, 0.9893, 0.9244], ["O", 0.1656, 0.5164, 0.9624], ["O", 0.5586, 0.8943, 0.7883], ["O", 0.223, 0.2618, 0.5578], ["N", 0.8527, 0.3418, 0.4466], ["O", 0.7751, 0.6199, 0.5793], ["Al", 0.8621, 0.6895, 0.8386], ["Y", 0.3618, 0.9413, 0.6726], ["Y", 0.0085, 0.5865, 0.9358], ["O", 0.7075, 0.9649, 0.7213], ["Y", 0.6916, 0.3203, 0.6573], ["Y", 0.6361, 0.1369, 0.9101], ["O", 0.9207, 0.2984, 0.7513], ["N", 0.7468, 0.3986, 0.5321], ["Y", 0.0695, 0.1806, 0.5283], ["Al", 0.6448, 0.8706, 0.8318], ["O", 0.637, 0.3983, 0.7896], ["Y", 0.8444, 0.9105, 0.9152], ["Al", 0.635, 0.2559, 0.8122], ["Al", 0.5892, 0.009, 0.7531], ["O", 0.4611, 0.0489, 0.7282], ["Y", 0.4268, 0.747, 0.7694], ["Y", 0.1101, 0.7162, 0.7614], ["N", 0.1928, 0.5025, 0.8308], ["O", 0.6771, 0.1598, 0.6068], ["O", 0.3961, 0.3862, 0.4536], ["Y", 0.3189, 0.1456, 0.7576], ["O", 0.4368, 0.5638, 0.6727], ["O", 0.0094, 0.1129, 0.713], ["Y", 0.6209, 0.5948, 0.8243], ["Al", 0.3423, 0.1769, 0.5377], ["O", 0.4472, 0.382, 0.7345], ["Y", 0.3169, 0.6186, 0.8659], ["Al", 0.1054, 0.0119, 0.7356], ["Al", 0.5787, 0.455, 0.744], ["Y", 0.9188, 0.9118, 0.5234], ["O", 0.0133, 0.5545, 0.733], ["O", 0.9, 0.5413, 0.4774], ["O", 0.6529, 0.784, 0.638], ["O", 0.2252, 0.541, 0.5484], ["O", 0.6327, 0.5078, 0.8798], ["O", 0.6683, 0.3146, 0.9258], ["Al", 0.2052, 0.9541, 0.5775], ["O", 0.1368, 0.6302, 0.4494], ["O", 0.0675, 0.1853, 0.8628], ["O", 0.4435, 0.7678, 0.9455], ["Al", 0.1045, 0.4689, 0.7004], ["O", 0.5775, 0.5658, 0.4642], ["O", 0.9884, 0.2205, 0.595], ["O", 0.3152, 0.2778, 0.8147], ["O", 0.2122, 0.9821, 0.6298], ["O", 0.321, 0.7889, 0.4744], ["O", 0.708, 0.0049, 0.9543], ["Y", 0.5889, 0.6648, 0.6851], ["Al", 0.2724, 0.9199, 0.8314], ["N", 0.385, 0.386, 0.9821], ["Y", 0.4076, 0.8495, 0.5274], ["O", 0.054, 0.8696, 0.7255], ["O", 0.4268, 0.5951, 0.8128], ["O", 0.7653, 0.2532, 0.8412], ["O", 0.86, 0.8674, 0.9863], ["O", 0.1319, 0.9511, 0.8514], ["Al", 0.3878, 0.1743, 0.846], ["O", 0.5358, 0.2127, 0.8506], ["O", 0.8092, 0.8354, 0.5739], ["O", 0.8349, 0.4982, 0.9513], ["O", 0.8975, 0.9961, 0.6364], ["O", 0.3146, 0.026, 0.547], ["N", 0.6645, 0.1567, 0.4633], ["Y", 0.8528, 0.4674, 0.759], ["N", 0.6028, 0.5893, 0.9716], ["O", 0.0078, 0.7291, 0.6233], ["O", 0.2648, 0.0073, 0.9551], ["O", 0.9986, 0.0288, 0.4747], ["O", 0.5063, 0.012, 0.6343], ["O", 0.479, 0.003, 0.9074], ["Al", 0.003, 0.1398, 0.9096], ["O", 0.8342, 0.4026, 0.6202], ["N", 0.1908, 0.3416, 0.7261], ["O", 0.6566, 0.1353, 0.7786], ["O", 0.0857, 0.4512, 0.6012], ["Al", 0.8152, 0.1066, 0.845], ["N", 0.0524, 0.2547, 0.9439], ["O", 0.5816, 0.6127, 0.7517], ["O", 0.0192, 0.3664, 0.5133], ["O", 0.6052, 0.4426, 0.6033], ["Y", 0.06, 0.8941, 0.6556], ["O", 0.2376, 0.0319, 0.7114], ["Y", 0.1825, 0.6528, 0.6067], ["O", 0.4377, 0.7746, 0.7035], ["O", 0.7431, 0.76, 0.8171], ["O", 0.3583, 0.0437, 0.8192], ["Al", 0.9821, 0.354, 0.6217], ["O", 0.1433, 0.0782, 0.7815], ["O", 0.7878, 0.7835, 0.4806], ["Al", 0.4632, 0.8514, 0.9004], ["Al", 0.3748, 0.0946, 0.9309], ["Al", 0.07, 0.5803, 0.8498], ["Al", 0.908, 0.7161, 0.5835], ["O", 0.8824, 0.736, 0.8895], ["Al", 0.3155, 0.6568, 0.6891], ["Y", 0.7966, 0.4113, 0.8856], ["O", 0.2603, 0.8063, 0.5706], ["Y", 0.1952, 0.3451, 0.8766], ["Y", 0.6852, 0.202, 0.5387], ["O", 0.8168, 0.5396, 0.8239], ["O", 0.9928, 0.4781, 0.8812], ["Y", 0.3489, 0.3906, 0.6759], ["Y", 0.083, 0.5695, 0.5083], ["O", 0.3526, 0.457, 0.8955], ["N", 0.4815, 0.2249, 0.5619], ["O", 0.2773, 0.6275, 0.7411], ["O", 0.916, 0.0595, 0.8094], ["O", 0.9925, 0.7102, 0.5397], ["Al", 0.4771, 0.3601, 0.5953], ["O", 0.3177, 0.1864, 0.8934], ["O", 0.7515, 0.1714, 0.6869], ["Y", 0.2991, 0.4464, 0.7791], ["O", 0.4831, 0.1757, 0.9588], ["O", 0.8514, 0.1189, 0.8974], ["O", 0.2081, 0.5403, 0.6695], ["O", 0.2741, 0.196, 0.4863], ["Y", 0.8289, 0.1157, 0.7423], ["O", 0.2597, 0.815, 0.7932], ["O", 0.0551, 0.7598, 0.9617], ["O", 0.3233, 0.8375, 0.8759], ["O", 0.511, 0.981, 0.4914], ["Y", 0.7001, 0.6249, 0.5067], ["Al", 0.9351, 0.0754, 0.5923], ["Y", 0.5195, 0.4363, 0.9258], ["N", 0.0542, 0.9966, 0.563], ["Al", 0.6794, 0.7578, 0.587], ["O", 0.0116, 0.3589, 0.6751], ["O", 0.8436, 0.0884, 0.546], ["O", 0.1336, 0.6742, 0.8885], ["Al", 0.0437, 0.2641, 0.7184], ["O", 0.3402, 0.4191, 0.6068], ["O", 0.6972, 0.4552, 0.7086], ["O", 0.4908, 0.2737, 0.6435]]}, "definitions": "The barrier for holes is the channel's valence edge less the insulator's, and that for electrons is the insulator's conduction edge less the channel's. By our own rule, the glass's valence edge passes over one filled level for every 20 anions, which in oxides usually puts it 0.2 to 0.7 eV under the highest, and with nitrogen can put it further. Its conduction edge passes over up to as many empty levels that are spread over fewer than ten atoms.", "run_times": ["r²SCAN and HSE06 on the channel's crystal in our DFT code (8 atoms): 44 s on 16 vCPUs (Intel Xeon).", "melt, quench and vibrations of the glass with PET-MAD, 6 runs (112 atoms): 2,210 to 2,856 s each on 4 vCPUs (AMD EPYC).", "r²SCAN relaxation of the glass in our DFT code, 6 runs (112 atoms): 178 to 834 s each on 16 vCPUs (AMD EPYC, Intel Xeon).", "levels of the glass in our DFT code, once with HSE06 and twice with dielectric-dependent PBE0, 6 runs (112 atoms): 197 to 397 s each on 16 vCPUs (AMD EPYC, Intel Xeon).", "melt and quench of the insulator on the channel with PET-MAD, 10 runs (239 atoms): 533 to 1,146 s each on 16 vCPUs (AMD EPYC, Intel Xeon).", "r²SCAN relaxation of the stack in our DFT code, 10 runs (239 atoms): 267 to 587 s each on 16 vCPUs (AMD EPYC, Intel Xeon)."]}